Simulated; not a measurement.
{"formula": "C4H11NO4", "space_group": "P2_1", "property": "relaxed structure and formation energy", "method": {"name": "r²SCAN+rVV10", "program": "dft", "known_error": "On molecular and organic crystals with hydrogen in our tests, none with a Hubbard U, it put 14 formation energies 0.1 eV per atom below their measured enthalpies, and made volumes 5% too small, on average. Its competing phases and elements may have used any of our builds. Put on one zero, their energies agreed within 0.13 meV per atom in nine of ten, but about one magnetic run in fifty ended in another state."}, "notes": ["The hull is built from a list of measured and predicted phases of these elements, in the same method. Most of those were relaxed by a learned potential and then loosely by DFT, which in a few left the potential's cell as it was.", "The formation energy leaves out zero-point energy, which matters with so much hydrogen, and in our tests those of compounds rich in N–H bonds lay 0.06 to 0.19 eV per atom below their measured enthalpies.", "The cohesive energy is relative to free atoms, and not to free molecules.", "An organic compound can lie far above the hull and still keep, since its bonds change only over high barriers.", "The groups are judged by their atoms' distances, and leave out bonds to metals.", "A label such as C1 counts that element's sites, in the structure's order.", "The formation energy is relative to graphite, H₂ molecules, O₂ molecules and N₂ molecules.", "Our list of phases has no other structure of this formula, so none was compared.", "In a crystal of molecules, the gap in r²SCAN+rVV10 was typically 35 to 45% narrower than by G₀W₀ in our tests."], "values": {"formation_energy_eV_per_atom": -0.627, "energy_above_hull_meV_per_atom": 89, "cohesive_energy_eV_per_atom": 4.26, "band_gap_eV": 5.45, "gap_is_direct": true, "least_direct_gap_eV": 5.45, "density_g_per_cm3": 1.54, "volume_Å3_per_atom": 7.39, "magnetic_order": "none", "covalent_groups_of_non_metals_per_formula_unit": {"C4H9NO3": 1, "H2O": 1}, "dimensions_of_bonding": 0, "is_polar": true, "nearest_neighbours_Å": {"H–O": 0.98, "H–N": 1.03, "C–H": 1.08, "C–O": 1.26}, "neighbours": {"C1 and C7": "1 H at 1.10 Å, 1 O at 1.41 Å and 2 C at 1.52 to 1.53 Å", "C2 and C8": "2 H at 1.09 to 1.10 Å (107° apart) and 2 C at 1.52 Å (C–C–C 111 to 113°)", "C3 and C5": "2 O at 1.26 to 1.27 Å (124° apart) and 1 C at 1.53 Å", "C4 and C6": "2 H at 1.08 to 1.09 Å (109° apart), 1 N at 1.49 Å and 1 C at 1.52 Å (N–C–C 110 to 113°)", "H1, H2, H7, H13, H21 and H22": "1 N at 1.03 to 1.04 Å, facing 1 O at 1.77 to 1.94 Å (N–H···O 152 to 177°)", "H3, H4, H6, H10, H11, H14, H16, H17, H19 and H20": "1 C at 1.08 to 1.10 Å", "H5, H9 and H12": "1 O at 0.99 Å, facing 1 O at 1.71 to 1.72 Å (O–H···O 171 to 178°)", "H8, H15 and H18": "1 O at 0.98 Å, facing 1 O at 1.79 to 1.83 Å (O–H···O 169 to 174°)", "O1, O2, O7 and O8": "1 C at 1.26 to 1.27 Å", "O3 and O5": "1 H at 0.98 to 0.99 Å and 1 C at 1.41 Å", "O4 and O6": "2 H at 0.98 to 0.99 Å (104 to 105° apart)", "N1 and N2": "3 H at 1.03 to 1.04 Å and 1 C at 1.49 Å"}, "lowest_mixture_of_other_formulas": [{"formula": "H2O", "space_group": "R-3", "share_of_atoms": 0.45, "formation_energy_eV_per_atom": -1.067, "structure_is_from": "the Materials Project"}, {"formula": "NH3·H2O", "space_group": "Pbca", "share_of_atoms": 0.35, "formation_energy_eV_per_atom": -0.675}, {"formula": "C", "share_of_atoms": 0.2}], "energy_above_that_mixture_meV_per_atom": 89}, "measured": ["Measured at 103 K: a = 5.897 Å, b = 14.265 Å, c = 7.412 Å and β = 98.34° (Xu et al., Catalysis Science & Technology, 2023; COD 1569288). The relaxed volume is 4.2% smaller. In the measured cell, the relaxed fractional coordinates put every atom but H within 0.06 Å of its measured place, and every H within 0.24 Å. A measured place of H is often rough, above all where it was found with X-rays, which hardly see H and put it too near the atom that it is bonded to.", "Measured: volume 7.71 Å³/atom (103 K, diffraction)."], "structure": {"cell": {"a": 5.838, "b": 14.165, "c": 7.215, "beta": 97.95}, "sites": [["C", "2a", 0.0217, 0, 0.0904], ["C", "2a", 0.1028, 0.4613, 0.0937], ["C", "2a", 0.1791, 0.0806, 0.0444], ["C", "2a", 0.2505, 0.3753, 0.0695], ["C", "2a", 0.2655, 0.0587, 0.5576], ["C", "2a", 0.2775, 0.7523, 0.4417], ["C", "2a", 0.4226, 0.1393, 0.6384], ["C", "2a", 0.4436, 0.6742, 0.5145], ["H", "2a", -0.0025, 0.7027, 0.5494], ["H", "2a", -0.0089, 0.8211, 0.5325], ["H", "2a", 0.0251, 0.9412, 0.8159], ["H", "2a", 0.1053, 0.5311, 0.8284], ["H", "2a", 0.115, 0.4791, 0.5255], ["H", "2a", 0.1447, 0.3135, 0.029], ["H", "2a", 0.1753, 0.7658, 0.7055], ["H", "2a", 0.206, 0.9461, 0.3136], ["H", "2a", 0.1834, 0.6976, 0.977], ["H", "2a", 0.1874, 0.7356, 0.303], ["H", "2a", 0.2068, 0.5177, 0.1659], ["H", "2a", 0.2228, 0.1954, 0.8052], ["H", "2a", 0.3139, 0.3896, 0.7899], ["H", "2a", 0.3609, 0.3599, 0.2007], ["H", "2a", 0.3602, 0.4446, 0.4928], ["H", "2a", 0.3495, 0.615, 0.5647], ["H", "2a", 0.3665, 0.8192, 0.4349], ["H", "2a", 0.432, 0.6744, 0.9362], ["H", "2a", 0.434, 0.1994, 0.367], ["H", "2a", 0.4558, 0.6108, 0.2457], ["H", "2a", 0.4796, 0.8332, 0.0681], ["H", "2a", 0.4977, 0.4516, 0.9388], ["O", "2a", 0.0575, 0.0783, 0.4997], ["O", "2a", 0.0792, 0.1557, 0.9817], ["O", "2a", 0.1405, 0.9246, 0.1882], ["O", "2a", 0.2173, 0.4232, 0.537], ["O", "2a", 0.2998, 0.2165, 0.6991], ["O", "2a", 0.3216, 0.7269, 0.9364], ["O", "2a", 0.3538, 0.978, 0.5453], ["O", "2a", 0.3942, 0.0682, 0.0632], ["N", "2a", 0.0975, 0.7636, 0.5676], ["N", "2a", 0.4048, 0.3886, 0.9239]], "relaxed_in": "r²SCAN+rVV10", "before_relaxation": {"source": "a measured one from the Crystallography Open Database", "space_group": "P2_1", "cell": {"a": 5.897, "b": 14.265, "c": 7.412, "beta": 98.34}, "sites": [["C", "2a", 0.027, 0, 0.0898], ["C", "2a", 0.103, 0.4604, 0.0874], ["C", "2a", 0.1832, 0.0797, 0.0414], ["C", "2a", 0.2471, 0.3749, 0.0624], ["C", "2a", 0.2675, 0.0561, 0.5548], ["C", "2a", 0.277, 0.7495, 0.4395], ["C", "2a", 0.4239, 0.136, 0.6362], ["C", "2a", 0.4432, 0.6719, 0.5111], ["H", "2a", 0.004, 0.6996, 0.552], ["H", "2a", 0.004, 0.8081, 0.526], ["H", "2a", 0.009, 0.944, 0.8304], ["H", "2a", 0.0858, 0.526, 0.8348], ["H", "2a", 0.0982, 0.4664, 0.5294], ["H", "2a", 0.1441, 0.3211, 0.027], ["H", "2a", 0.166, 0.7632, 0.674], ["H", "2a", 0.1907, 0.9412, 0.2937], ["H", "2a", 0.2032, 0.7021, 0.9708], ["H", "2a", 0.2031, 0.7339, 0.3146], ["H", "2a", 0.2042, 0.51, 0.148], ["H", "2a", 0.2257, 0.1941, 0.7776], ["H", "2a", 0.32, 0.3886, 0.818], ["H", "2a", 0.3412, 0.3594, 0.1803], ["H", "2a", 0.3437, 0.4421, 0.4914], ["H", "2a", 0.3569, 0.6194, 0.5561], ["H", "2a", 0.3616, 0.8092, 0.4342], ["H", "2a", 0.4244, 0.6857, 0.9367], ["H", "2a", 0.4478, 0.196, 0.3851], ["H", "2a", 0.4657, 0.6113, 0.2594], ["H", "2a", 0.486, 0.8435, 0.062], ["H", "2a", 0.496, 0.4375, 0.935], ["O", "2a", 0.0618, 0.0758, 0.4986], ["O", "2a", 0.083, 0.1538, 0.9798], ["O", "2a", 0.1469, 0.925, 0.1853], ["O", "2a", 0.2142, 0.4206, 0.5367], ["O", "2a", 0.302, 0.2126, 0.6972], ["O", "2a", 0.3169, 0.7262, 0.9312], ["O", "2a", 0.3561, 0.9768, 0.5411], ["O", "2a", 0.3949, 0.0662, 0.0579], ["N", "2a", 0.0985, 0.7605, 0.5616], ["N", "2a", 0.4015, 0.3879, 0.9216]]}}, "notes_on_the_results": {"notes": ["DFT reaches this structure both by itself and after a learned potential has taken the relaxation's first steps. No distortion of lower symmetry was looked for, except any that an order of spins or orbitals brings, so the crystal may be unstable against one.", "The strongest bonds, judged by their lengths, form separate C₄H₉O₃N and H₂O groups, and the shortest contact between those is H–O at 1.71 Å. Between atoms other than H it is O–O at 2.69 Å.", "No moments survive from a start with parallel spins.", "The band gap is direct, at Γ. The conduction bands are as low at a point near k = (0, 0, 0.2), to within 0.01 eV. Here k is in the reciprocal axes of the conventional cell."]}, "run_times": {"relaxation_and_ground_state": ["The learned potential PET-MAD, first guess at the structure, which DFT may not use (80 atoms): 56 s on 4 vCPUs (AMD EPYC).", "r²SCAN+rVV10 single point, 2 runs (80 atoms, 18 k-points, spin-polarised): 14 to 25 s each on 16 vCPUs.", "r²SCAN+rVV10 relaxation, 3 runs (80 atoms): from 27 s (18 k-points, 12 steps) to 70 s (80 k-points, 2 steps) on 16 vCPUs, summing to 2.2 min.", "r²SCAN+rVV10 single point with band energies, 2 runs (80 atoms, 16 k-points): 51 s (bands at 22 k-points) and 76 s (bands at 58 k-points) on 16 vCPUs (Intel Xeon).", "Together these used 84 vCPU-minutes."]}}